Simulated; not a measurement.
{"formula": "Sn4S5", "space_group": "I4/m", "property": "lattice thermal conductivity", "of": {"temperature_K": 300}, "method": {"name": "the phonons' Boltzmann equation with three-phonon, four-phonon and isotope scattering but none by electrons, and wave-like tunnelling between branches, on forces from r²SCAN+rVV10", "program": "The DFT code, phono3py 4.13 and FourPhonon 1.3, with our own scripts for the force constants", "known_error": "In our tests near 300 K, some in PBEsol, crystals that were too anharmonic for this method or had imaginary modes came out at 0.3 to 4 times the measured value."}, "notes": ["An element's sites are numbered in the order in which the structure lists them.", "The supercells' electrons are smeared by 0.2 eV, which weakens any anomaly that comes from the Fermi surface.", "Wavevectors q are in the reciprocal axes of the conventional cell.", "The values leave out spin–orbit coupling."], "caution": "Some of these results are doubtful; see the notes after them.", "structure": {"cell": {"a": 8.82, "c": 5.563}, "sites": [["Sn", "8h", 0.0942, 0.2928, 0], ["S", "2a", 0, 0, 0], ["S", "8h", 0.191, 0.5992, 0]], "relaxed_in": "r²SCAN+rVV10", "starting_structure": "a calculated one from the Alexandria database"}, "values": {"conductivity_W_per_m_K": null}, "ground_state": {"method": "r²SCAN+rVV10", "program": "dft", "energy_above_hull_meV_per_atom": 105, "magnetic_order": "none"}, "notes_on_the_results": {"notes": ["The conductivity isn't settled, since at 300 K the calculated widths of its phonons are on average 11.3% of their frequencies, and we trust this perturbation theory only up to 8%. The fitted force constants give no imaginary phonon.", "The solution itself came to 1.01 W/(m K), as a mean over directions. That and the figures below may be far off, and count as no values. In our tests, crystals that were too anharmonic mostly came out at 0.4 to 0.9 times their measured conductivities, but CuI at 4 times. The force constants were fitted to the forces in 132 randomly displaced supercells, without the long-range forces of Born charges, which need a gap.", "By direction, the solution came to 0.96 W/(m K) in the plane of a and b, and 1.11 along c.", "In r²SCAN+rVV10 the crystal has no gap, or one of under 0.1 eV. Heat that electrons carry, which is most of a good metal's, is left out, and so is their scattering of phonons. In our test, InAs, InSb and black phosphorus, whose calculated gaps are under 0.1 eV, came within 13% of their measured conductivities. Cu, TiC and θ-TaN came within 15% of the lattice's part in published calculations that have that scattering, but W was 4 times as high. Al was about 2 to 3.5 times as high as published even without it. TiN, HfN, TaC and NbC, which were checked for their high values, were 4 to 9 times as high as published lattice parts.", "The heat capacity is 1.66 MJ/(m³ K). In displacements as large as classical thermal motion's, the cubic forces are 27% of the harmonic ones. The strongest bonds set that figure, which says little of a loosely held atom. Over all the modes, most of which carry little heat, the phonons' widths are on average 11.3% of their frequencies. Four-phonon collisions make 10% of the scattering of those that carry the heat.", "Half of the heat is carried by phonons below 41 cm⁻¹, and nine tenths below 157, in a spectrum that reaches 221. Half is carried by free paths of over 5.2 nm, in modes that hold 1.7% of the heat capacity. Half is carried by phonons that are faster than 1.8 km/s, and half by those that live longer than 2.7 ps. These medians follow whichever modes still carry the heat, so more scattering can raise them.", "By frequency, in steps of 20 cm⁻¹ from zero, the shares of the heat are 21, 28, 18, 7, 4, 4, 3, 5 and 5%, with 4% above 180. By branch, counted from the lowest at each wavevector, the first 6 carry 33, 23, 14, 2, 1 and 1%, and the other 21 together 26%.", "These are the 8 modes with the largest shares of the heat on this mesh of 1,078 wavevectors, each with its number of equivalent wavevectors, its frequency, speed and lifetime, and their joint share: branch 2 at q = (1/7, 0, 0), ×4, 11 cm⁻¹, 3.0 km/s, 24 ps, 4.5%; branch 1 at q = (1/7, 0, 0), ×4, 10 cm⁻¹, 1.8 km/s, 64 ps, 4.1%; branch 1 at q = (1/7, 0, 1/11), ×8, 14 cm⁻¹, 2.4 km/s, 18 ps, 3.5%; branch 3 at q = (1/7, 0, 1/11), ×8, 31 cm⁻¹, 4.0 km/s, 4.0 ps, 2.3%; branch 1 at q = (1/7, 1/7, 0), ×4, 13 cm⁻¹, 1.8 km/s, 36 ps, 1.9%; branch 3 at q = (1/7, 0, 0), ×4, 24 cm⁻¹, 4.5 km/s, 4.3 ps, 1.8%; branch 1 at q = (0, 0, 1/11), ×2, 9 cm⁻¹, 1.7 km/s, 51 ps, 1.6%; branch 2 at q = (0, 0, 1/11), ×2, 9 cm⁻¹, 1.7 km/s, 51 ps, 1.6%. The modes nearest Γ also stand for the longer waves that the mesh misses, so their shares, and those of the lowest frequencies, depend on the mesh.", "It would be 8% higher without four-phonon scattering, the same with one isotope of each element, and 2% lower by relaxation times, which treat every collision as resisting the flow. Tunnelling between modes gives 36% of it, or 0.36 W/(m K), which is left out of the shares of the heat above. Our own correction for the longest sound waves, which phono3py's mesh samples poorly, gives 7% of the conductivity. In grains of 100 nm, whose walls scatter every phonon, it is 0.92 W/(m K), or 91% as much. Of the heat in those grains, tunnelling aside, half is carried below 47 cm⁻¹ and nine tenths below 163, and the lowest three branches carry 65%. With the bulk crystal's tunnelling, the conductivity within such a grain is 0.87 W/(m K) along a, 0.87 along b and 1.04 along c. Tunnelling isn't calculated again for the mean values without four-phonon scattering, with one isotope of each element and in grains, but is held at 0.36 W/(m K).", "By the fitted force constants, the lowest optical mode at Γ is 68 cm⁻¹, moving the atoms mostly along c, with 100% of its kinetic energy on Sn; and the lowest mode of the waves that double the cell, at q = (1/2, 1/2, 0), is 38 cm⁻¹, moving the atoms mostly along c, with 83% of its kinetic energy on Sn and 17% on S (17% on S2). Under 40 cm⁻¹ the fit can be off by tens of cm⁻¹, and can hide a weak instability.", "At 300 K its phonons are strongly damped. Heat then also shifts their frequencies, which is left out, and can change the value by a third or more.", "A separate calculation of its harmonic spectrum, by frozen waves, found no imaginary mode at its own wavevectors."]}, "run_times": {"this_property": ["Drawing of randomly displaced supercells: 2 s on 4 vCPUs (AMD EPYC).", "r²SCAN+rVV10 single point, 136 runs: from 10 s (27 atoms, 3×3×3 k-mesh) to 61 s (45 atoms, 4×4×4 k-mesh) on 16 vCPUs (AMD EPYC), summing to 51 min.", "phono3py and FourPhonon, phonon Boltzmann transport with three-phonon scattering and randomly sampled four-phonon processes, after a fit of force constants to given forces (9 atoms, 1,078 three-phonon q-points): 2.5 min on 16 vCPUs (AMD EPYC).", "Together these used 14 vCPU-hours."]}}